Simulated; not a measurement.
{"material": "amorphous Si₅₉Al₂₀Li₁₂Y₉ oxide", "family": "silicate glasses and oxynitrides", "design": {"base": "Si", "second": "Al", "second_percent": 20, "third": "Y", "third_percent": 9, "fourth": "Li", "fourth_percent": 12, "nitrogen": 0}, "nominal_atomic_percent": {"Al": 7.48, "Li": 4.49, "O": 62.62, "Si": 22.06, "Y": 3.36}, "method": "One cell of this glass, which learned potentials quenched from the melt and DFT then relaxed. One cell's values scatter about the glass's. Springs kept the hot anions from pairing. So fast a quench leaves more disorder than a real glass has, and the composition may really crystallise or unmix. VASP then calculated the cells in r²SCAN+rVV10 at one k-point, without spin. A cell counts as relaxed if no force is over 0.15 eV/Å. A learned potential proposes how the ions follow a strain or a field, and directions in which it slides are pinned. That can leave one cell's modulus a fifth too high. The moduli are Voigt's averages, an upper bound. Neighbours are counted within 1.32 times the cation's usual distance to its three nearest anions, and their means are over the cations. The mean bond length averages each kind of bond's median. The formation energy is from the elements' crystals and molecules, whose runs had their own cutoff and k-meshes, with no correction. The electrons' responses are plain r²SCAN's. The spectrum is of independent electrons on a finer mesh, with the empty bands raised by HSE06's shift. Tauc's line is fitted where α is 30,000 to 200,000 per cm, and no gap is given where it ends well below the cells' lowest transitions. The index is at 633 nm, from ε∞ in a finite field, with that spectrum's dispersion.", "check_against_measurements": {"summary": "Against measurements on dense films and bulk glasses of oxides and oxynitrides, this method's mean error, and its root-mean-square error in a change, were: density 1% low and 5% (45 cases); Young's modulus 18% low and 21% (29 cases); index 1% high and 3% (34 cases); dielectric constant κ 3% low and 37% (76 cases); Tauc gap 13% low and 23% (31 cases, and 1 with no value). Over amorphous materials of all sorts, they were 1% high and 2% for 50 bond lengths, and 1% high and 13% for 53 coordination numbers. No formation energy or thermal conductivity was compared.", "properties": {"density": {"bar": "met", "least_change_taken_as_resolved": "12%"}, "Young's modulus": {"bar": "missed, with an error in a change of 21% (23% among films), against a bar of 11% and 64% for predicting no change", "least_change_taken_as_resolved": "26%"}, "refractive index": {"bar": "missed, with an error in a change of 4.1% among films, against a bar of 3.5% and 19% for predicting no change", "least_change_taken_as_resolved": "7%"}, "dielectric constant κ": {"bar": "missed, with an error in a change of 37% (45% among films), against a bar of 15% and 90% for predicting no change", "least_change_taken_as_resolved": "57%"}, "Tauc gap": {"bar": "missed, with an error in a change of 23%, against a bar of 9% and 39% for predicting no change", "least_change_taken_as_resolved": "26%"}, "mean bond length": {"bar": "missed, with an error in a change of 2.7% among films, against a bar of 2% and 22% for predicting no change", "least_change_taken_as_resolved": "4%"}, "mean coordination number": {"bar": "missed, with an error in a change of 13% (15% among films), against a bar of 10% and 69% for predicting no change", "least_change_taken_as_resolved": "17%"}}}, "atoms_in_the_cell": {"Al": 7, "Li": 4, "O": 61, "Si": 22, "Y": 3}, "density_g_per_cm3": 2.644, "youngs_modulus_gpa": 77.029, "mean_coordination": 4.194, "mean_bond_length_angstrom": 1.785, "formation_energy_ev_per_atom": -3.066, "static_dielectric_constant": 6.272, "refractive_index": 1.553, "tauc_gap_ev": 6.923, "bulk_modulus_gpa": 43.578, "shear_modulus_gpa": 31.952, "electronic_dielectric_constant": 2.381, "hse06_gap_between_levels_at_gamma_ev": 6.085, "failures": [], "structure_from_the_learned_potential": {"cubic_cell_side_angstrom": 10.937, "positions_angstrom": {"Al": [[6.682, 10.728, 0.088], [3.435, 7.73, 6.167], [0.266, 9.242, 10.498], [6.478, 3.864, 8.45], [1.934, 1.217, 8.133], [4.944, 8.14, 0.223], [3.927, 3.777, 3.817]], "Li": [[1.357, 5.038, 6.68], [9.585, 3.212, 1.441], [9.062, 7.703, 6.559], [0.645, 9.129, 7.366]], "O": [[6.17, 9.379, 6.541], [7.27, 10.141, 9.437], [0.865, 8.305, 1.081], [3.17, 0.132, 8.843], [0.656, 7.666, 3.655], [6.285, 8.646, 3.931], [10.629, 10.002, 2.827], [0.233, 5.429, 5.072], [9.283, 5.751, 3.407], [3.819, 9.412, 10.704], [9.289, 10.002, 7.639], [1.05, 8.461, 9.134], [2.744, 7.05, 10.458], [6.867, 5.005, 3.792], [0.512, 5.78, 0.182], [7.691, 3.776, 7.145], [4.434, 10.73, 3.62], [9.523, 9.109, 10.191], [5.139, 2.974, 7.864], [0.598, 10.891, 10.853], [0.782, 1.352, 3.713], [6.202, 9.202, 1.1], [6.292, 5.662, 8.15], [10.865, 7.872, 6.21], [2.226, 6.655, 5.629], [4.308, 5.415, 3.489], [3.171, 9.328, 5.491], [2.911, 1.006, 0.45], [1.318, 2.16, 9.584], [5.285, 0.451, 10.21], [5.761, 7.805, 9.613], [2.33, 3.433, 3.284], [10.691, 3.695, 3.001], [7.925, 4.596, 1.471], [9.293, 1.697, 7.077], [10.094, 10.879, 5.277], [10.415, 4.039, 7.565], [2.706, 2.302, 7.039], [7.542, 7.128, 5.698], [4.887, 1.322, 5.766], [2.383, 6.35, 2.023], [9.319, 3.611, 5.189], [7.825, 6.074, 10.245], [5.043, 7.169, 5.798], [9.223, 1.204, 3.052], [4.863, 6.838, 1.309], [1.62, 5.871, 8.394], [6.878, 3.637, 10.089], [2.164, 9.785, 2.961], [4.855, 2.407, 3.338], [0.625, 0.264, 7.454], [9.455, 3.863, 10.528], [6.805, 0.796, 3.907], [7.559, 7.168, 2.168], [0.809, 2.341, 1.231], [8.031, 7.844, 8.37], [3.338, 7.969, 7.942], [4.284, 3.886, 5.589], [3.872, 8.027, 3.377], [8.11, 9.81, 2.638], [7.378, 0.891, 1.202]], "Si": [[10.433, 0.377, 3.758], [9.214, 3.31, 6.795], [4.234, 2.594, 6.598], [8.014, 4.529, 10.782], [8.569, 9.302, 8.938], [0.85, 8.913, 2.684], [3.9, 6.624, 2.571], [7.816, 5.652, 2.715], [1.033, 2.698, 2.838], [6.963, 6.8, 9.091], [1.358, 1.337, 0.082], [10.053, 0.302, 6.862], [0.722, 7.011, 5.149], [5.228, 1.105, 4.162], [1.62, 6.753, 0.691], [7.017, 8.641, 2.49], [7.813, 0.478, 2.691], [3.453, 9.497, 3.908], [3.74, 0.06, 10.397], [6.342, 8.17, 5.49], [2.177, 7.285, 8.915], [10.091, 4.622, 4.194]], "Y": [[6.243, 5.257, 5.734], [5.12, 9.674, 8.308], [0.359, 4.318, 9.524]]}}, "structure_relaxed_by_dft": {"cubic_cell_side_angstrom": 10.927, "positions_angstrom": {"Al": [[6.672, 10.723, 0.087], [3.436, 7.732, 6.16], [0.265, 9.225, 10.487], [6.456, 3.863, 8.452], [1.918, 1.202, 8.122], [4.925, 8.132, 0.231], [3.932, 3.773, 3.806]], "Li": [[1.378, 5.025, 6.674], [9.585, 3.17, 1.431], [9.05, 7.71, 6.562], [0.651, 9.128, 7.365]], "O": [[6.181, 9.374, 6.536], [7.254, 10.137, 9.428], [0.868, 8.293, 1.073], [3.156, 0.127, 8.84], [0.664, 7.67, 3.655], [6.29, 8.64, 3.926], [10.628, 10.0, 2.809], [0.243, 5.425, 5.06], [9.27, 5.754, 3.41], [3.799, 9.41, 10.731], [9.261, 9.986, 7.621], [1.064, 8.453, 9.129], [2.762, 7.047, 10.458], [6.85, 5.0, 3.785], [0.517, 5.769, 0.184], [7.677, 3.779, 7.153], [4.447, 10.72, 3.611], [9.513, 9.092, 10.175], [5.122, 2.971, 7.858], [0.586, 10.873, 10.849], [0.793, 1.356, 3.718], [6.196, 9.198, 1.1], [6.265, 5.657, 8.149], [10.851, 7.867, 6.209], [2.228, 6.655, 5.631], [4.304, 5.416, 3.508], [3.161, 9.33, 5.484], [2.899, 1.026, 0.448], [1.301, 2.147, 9.564], [5.274, 0.452, 10.206], [5.744, 7.801, 9.615], [2.348, 3.426, 3.236], [10.685, 3.693, 3.005], [7.93, 4.589, 1.473], [9.271, 1.695, 7.065], [10.076, 10.866, 5.262], [10.405, 4.04, 7.556], [2.691, 2.28, 7.021], [7.54, 7.106, 5.693], [4.884, 1.306, 5.769], [2.385, 6.353, 2.032], [9.3, 3.617, 5.186], [7.816, 6.067, 10.237], [5.042, 7.169, 5.793], [9.226, 1.213, 3.036], [4.868, 6.825, 1.316], [1.643, 5.861, 8.391], [6.86, 3.633, 10.089], [2.173, 9.779, 2.936], [4.869, 2.407, 3.341], [0.611, 0.253, 7.443], [9.447, 3.847, 10.509], [6.818, 0.794, 3.921], [7.557, 7.164, 2.154], [0.777, 2.334, 1.226], [8.008, 7.834, 8.361], [3.353, 7.97, 7.936], [4.27, 3.869, 5.577], [3.88, 8.027, 3.379], [8.116, 9.804, 2.633], [7.367, 0.898, 1.203]], "Si": [[10.431, 0.38, 3.749], [9.196, 3.31, 6.793], [4.22, 2.581, 6.591], [8.008, 4.52, 10.775], [8.549, 9.292, 8.928], [0.854, 8.907, 2.669], [3.903, 6.621, 2.58], [7.805, 5.649, 2.711], [1.035, 2.696, 2.827], [6.94, 6.795, 9.089], [1.34, 1.334, 0.078], [10.027, 0.297, 6.848], [0.723, 7.009, 5.146], [5.238, 1.101, 4.166], [1.626, 6.743, 0.693], [7.018, 8.637, 2.482], [7.812, 0.483, 2.69], [3.452, 9.498, 3.898], [3.729, 0.063, 10.398], [6.347, 8.161, 5.485], [2.197, 7.279, 8.911], [10.08, 4.622, 4.192]], "Y": [[6.23, 5.244, 5.734], [5.114, 9.677, 8.29], [0.364, 4.317, 9.511]]}}, "run_times": ["melt and quench on the learned potential PET-MAD-S 1.6 (with VASP's single points, to correct its pressure), 6 runs (97 to 102 atoms): 5,626 to 6,113 s each on 4 vCPUs (AMD EPYC).", "r²SCAN+rVV10 relaxation in VASP, 6 runs (97 to 102 atoms): 251 to 597 s each on 16 vCPUs (AMD EPYC, Intel Xeon).", "r²SCAN response to a field in VASP, 4 runs (97 to 102 atoms): 879 to 1,656 s each on 16 vCPUs (AMD EPYC, Intel Xeon).", "r²SCAN+rVV10 force constants in VASP, 4 runs (97 to 102 atoms): 413 to 1,032 s each on 16 vCPUs (AMD EPYC, Intel Xeon).", "r²SCAN+rVV10 elastic constants in VASP, 6 runs (97 to 102 atoms): 747 to 1,016 s each on 16 vCPUs (AMD EPYC).", "HSE06 levels in VASP, 4 runs (97 to 102 atoms): 152 to 181 s each on 16 vCPUs (AMD EPYC, Intel Xeon).", "r²SCAN optical spectrum in VASP, 4 runs (97 to 102 atoms): 478 to 643 s each on 16 vCPUs (AMD EPYC).", "r²SCAN response to a field in VASP (again, by damped steps, as the Born charges had missed their sum rule), 2 runs (97 to 102 atoms): 1,238 to 1,553 s each on 16 vCPUs (Intel Xeon)."]}